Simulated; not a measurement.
{"formula": "RbAgNb4P2S20", "space_group": "P1", "property": "Bader charges", "method": {"name": "r²SCAN+rVV10, with Bader's analysis of the density", "program": "our DFT code", "known_error": "In our tests on over 100 crystals, our DFT code's and VASP's mean charges of an element differed by 0.01 e in the median, and by about 0.3 e at most, in perchlorates, where our DFT code's match a calculation with all the electrons."}, "notes": ["Sites are numbered by element in the order of the structure's list, and are given only where an element's atoms differ by 0.05 e or more.", "A Bader charge is not an oxidation state: in a salt it's usually smaller, and in an alloy it also counts how the atoms share the space.", "Our own script averages the atoms' charges, and gives any maximum of the density on a bond between two like atoms of a non-metal or metalloid to those atoms.", "The remaining notes are on the crystal's structure and ground state.", "r²SCAN+rVV10 puts Cu's and Ag's filled d levels too high, so such a compound's gap is typically 0.6 to 1.1 eV too narrow, and can close."], "structure": {"cell": {"a": 7.062, "b": 7.185, "c": 12.929, "alpha": 89.43, "beta": 76.33, "gamma": 89.38}, "sites": [["Rb", "1a", 0.0035, -0.0021, -0.0023], ["Ag", "1a", 0.9506, 0.9999, 0.5569], ["Nb", "1a", 0.4399, 0.4335, 0.6654], ["Nb", "1a", 0.4416, 0.4278, 0.9576], ["Nb", "1a", 0.4465, 0.5634, 0.1658], ["Nb", "1a", 0.4469, 0.5677, 0.4555], ["P", "1a", 0.2319, 0.8896, 0.3352], ["P", "1a", 0.6544, 0.1087, 0.7818], ["S", "1a", -0.0105, 0.0448, 0.3637], ["S", "1a", 0.1574, 0.5847, 0.6103], ["S", "1a", 0.1612, 0.5798, 0.0838], ["S", "1a", 0.182, 0.6035, 0.3442], ["S", "1a", 0.1855, 0.3885, 0.844], ["S", "1a", 0.2195, 0.3183, 0.13], ["S", "1a", 0.2228, 0.3235, 0.552], ["S", "1a", 0.314, 0.6442, 0.8291], ["S", "1a", 0.3939, 0.9208, 0.1816], ["S", "1a", 0.3978, 0.924, 0.4437], ["S", "1a", 0.4849, 0.0759, 0.6758], ["S", "1a", 0.501, 0.0705, 0.9369], ["S", "1a", 0.5749, 0.3533, 0.2957], ["S", "1a", 0.6634, 0.6785, 0.5694], ["S", "1a", 0.67, 0.6679, 0.9933], ["S", "1a", 0.7012, 0.6104, 0.277], ["S", "1a", 0.7052, 0.3935, 0.777], ["S", "1a", 0.7253, 0.4067, 0.0411], ["S", "1a", 0.7295, 0.4171, 0.5115], ["S", "1a", 0.8974, 0.9524, 0.7507]], "relaxed_in": "r²SCAN+rVV10", "starting_structure": "a calculated one from the Materials Project"}, "values": {"mean_charges_e": {"Rb": 0.87, "Ag": 0.46, "Nb": 1.72, "P": 1.64, "S": -0.57}, "charges_of_unlike_sites_e": {"S1": -0.81, "S2": -0.4, "S3": -0.46, "S4": -0.79, "S5": -0.47, "S6": -0.4, "S7": -0.4, "S8": -0.44, "S9": -0.81, "S10": -0.77, "S11": -0.77, "S12": -0.84, "S13": -0.41, "S14": -0.4, "S15": -0.42, "S16": -0.43, "S17": -0.79, "S18": -0.45, "S19": -0.4, "S20": -0.84}, "mean_basin_volumes_Å3": {"Rb": 28.7, "Ag": 21.1, "Nb": 12.1, "P": 9.8, "S": 25.8}}, "ground_state": {"method": "r²SCAN+rVV10", "program": "our DFT code", "energy_above_hull_meV_per_atom": 0, "magnetic_order": "none"}, "run_times": {"this_property": ["Our DFT code, r²SCAN+rVV10 single point with Bader charges (28 atoms, 72 k-points): 73 s on 16 vCPUs (Intel Xeon)."]}}